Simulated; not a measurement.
{"formula": "Cr3Zn2N", "space_group": "P4_132", "property": "band gap", "method": {"name": "HSE06, without phonons or spin–orbit coupling", "program": "dft", "known_error": "In our tests HSE06 left no gap in two magnets that are measured to have one of about 1 eV or more."}, "notes": ["The calculation keeps the crystal's symmetry, so it could miss a gap that needs orbitals or charges to order, or atoms to pair.", "The remaining notes are on the crystal's structure and ground state.", "r²SCAN can give a metal moments that are too large, or that the real one lacks, and can choose the wrong order.", "r²SCAN puts the magnetic metals Cr, Fe and Co too low in energy beside many of their compounds, so this crystal's energy above the hull may be too high."], "caution": "The crystal's structure or ground state is in some doubt; see the notes after the results.", "values": {"band_gap_eV": 0.0}, "structure": {"cell": {"a": 6.611}, "sites": [["Cr", "12d", 0.125, 0.2108, 0.4608], ["Zn", "8c", 0.0724, 0.0724, 0.0724], ["N", "4a", 0.375, 0.375, 0.375]], "relaxed_in": "r²SCAN", "starting_structure": "a guess, made by putting other elements into another crystal's structure, and relaxing or resizing it with learned potentials"}, "ground_state": {"method": "r²SCAN", "program": "dft", "energy_above_hull_meV_per_atom": 75, "band_gap_eV": 0.0, "magnetic_order": "ferrimagnetic", "kind_of_order_is_decided_in_this_method": false}, "notes_on_the_results": {"notes": ["Neither spin has a gap at the Fermi level in HSE06.", "The remaining notes are on the crystal's structure and ground state.", "The magnetic order is undecided, since the lowest states are too close to rank with confidence.", "A non-collinear magnetic order, of which none was calculated, is likely to be lower.", "In its magnetic order, a distortion strains the crystal by up to 0.5% and shifts atoms by up to 0.07 Å, which is averaged out in the structure that is given."]}, "run_times": {"this_property": ["HSE06 single point with band energies (24 atoms, 54 k-points, bands at 13 k-points, spin-polarised): 3.3 min on 16 vCPUs (Intel Xeon).", "PBEsol+U single point, 2 runs (24 atoms, 3×3×3 k-mesh, spin-polarised): 23 to 27 s each on 4 vCPUs (Intel Xeon).", "PBEsol+U search for the lowest filling of the orbitals (24 atoms, 3×3×3 k-mesh, spin-polarised, light settings): 44 s on 4 vCPUs (Intel Xeon).", "HSE06 single point (24 atoms, 54 k-points, spin-polarised): 1.7 min on 16 vCPUs (Intel Xeon).", "Together these used 87 vCPU-minutes."]}}